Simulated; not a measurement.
{"fragment": "CHCCHCHCCHC", "formula": "C7H4", "face": "Ru(10-11)", "about": "Part of a network of reactions for the thermal atomic layer deposition of Ru on itself. The slab was cut from the crystal at rev-vdW-DF2's lattice (a = 2.711, c = 4.276 Å), and is 6.5 Å thick, with its lowest 50% of atoms held. In rev-vdW-DF2 its surface energy is 10% above that of the lowest face that was tried, (0001). In rev-vdW-DF2's tests of this slab with Cl, CO and an adatom, a finer k-mesh than the energies' moved an energy of adsorption by up to 0.02 eV (1.0%), a wider cell (where the site was the same) by 0.008 eV (0.4%), and more held layers by 0.09 eV (4.8%), where the percentages are of those energies' mean size.", "method": "Plane-wave PAW DFT. rev-vdW-DF2 made the structures and vibrations, from starts that learned potentials proposed, and r²SCAN+rVV10, optB88-vdW and RPBE are single points on those structures. optB88-vdW is close kin to rev-vdW-DF2, so their agreement shows little, and RPBE has no dispersion, so it binds large fragments too weakly. A star marks what is adsorbed. Each fragment is alone in its cell on a clean face, where a film that grows is crowded and rough. Energies are electronic, with no zero-point energy unless they say so. The slab is Ru56, with its lowest 28 atoms held, in a cell of 0.93 nm² by 22.5 Å, with a dipole correction. Its k-mesh is 2×2 shifted for structures and 3×3 for energies, which are extrapolated from a Gaussian smearing of 0.2 eV. Each energy had a search for lower electronic states. rev-vdW-DF2's also tested for a magnet, and the other methods have spin only where it found one. Free molecules and solids were relaxed in rev-vdW-DF2 too, in cells and meshes of their own, and each method has one cutoff for them and the slab. Atoms count as bonded within 1.22 times the sum of their covalent radii plus 0.1 Å, and hollows of different stacking aren't told apart. Wavenumbers are with the slab held still, so by the reduced mass the stretch of a bond to one of its atoms is too low, by up to about half where that atom is much the lighter.", "search": "The learned potential PET-MAD relaxed 112 starts, which were made by docking it at random sites. It then tried 96 changes to the lowest. Another learned potential relaxed 144 more starts. DFT relaxed 5 of the proposed structures.", "known_errors": ["Against 9 binding energies of H, O and small molecules on Ru, Rh and Ir, derived from measurements, the mean absolute error was 0.33 eV (29% of the mean size) in rev-vdW-DF2, 0.49 (43%) in r²SCAN+rVV10, 0.33 (29%) in optB88-vdW and 0.29 (25%) in RPBE. In rev-vdW-DF2, all of them were too strong. RPBE's error is mostly that of NH₃ and two alkanes, which it binds too weakly or not at all. In rev-vdW-DF2, 7 differences between them of over 0.2 eV (0.61 on average) were 25% off, and 100% had the right sign. So rev-vdW-DF2 missed our pass mark (0.2 eV and 25%, with differences under 50% off and 85% right in sign). Trends between faces are barely tested. No measured case had a halogen, a precursor or a large ligand, or was on Mo or a compound.", "A random 75 early fragments were searched again, about three times as hard and from another seed. In rev-vdW-DF2 that found a state over 0.1 eV lower (3% of a mean formation energy) in 6 of them, by at most 0.8 eV. The larger ones among them had had about 50 to 65 starts on PET-MAD, where later ones have 112."], "first_starts_that_became_something_else_on_PET-MAD": {"cyclo[C(CH)CCHCCHCH]*": 5, "cyclo[CCHCCHCCHCH]*": 2, "[C]1[CH][CH][C]2[CH][C]2[CH]1*": 1, "CCHCCHCHCC* + H*": 1, "others": 4}, "formation_energy_eV": {"reaction": "7 CH4(g) → CHCCHCHCCHC* + 12 H2(g)", "rev-vdW-DF2": 5.56, "r²SCAN+rVV10": 6.27, "optB88-vdW": 5.92, "RPBE": 8.21, "range": "2.65 eV, 41% of their mean size (0.71 eV without RPBE)", "signs": "agree"}, "in_rev-vdW-DF2": {"bonded": "C to 4 Ru (×2); C to 1 Ru (×3); C to 2 Ru; C to 3 Ru", "bonds_to_the_slab_Å": {"C1–Ru(s)": [2.07, 2.12, 2.18, 2.27], "C2–Ru(s)": [2.23], "C4–Ru(s)": [2.08, 2.21], "C5–Ru(s)": [2.29], "C7–Ru(s)": [2.24], "C9–Ru(s)": [2.19, 2.25, 2.45, 2.47], "C10–Ru(s)": [2.13, 2.16, 2.18]}, "own_bonds_Å": {"C1–C2": 1.44, "C2–C4": 1.45, "C4–C5": 1.45, "C5–C7": 1.41, "C7–C9": 1.45, "C9–C10": 1.46}, "bader_charge_e": -1.63, "bader_charges_e": {"C1": -0.57, "C2": -0.07, "C4": -0.26, "C5": -0.09, "C7": -0.07, "C9": -0.36, "C10": -0.41}, "work_function_eV": {"clean": 5.2, "with_it": 4.43}, "d_band_centre_of_the_bonded_atoms_when_clean_eV": -1.38, "largest_move_of_a_slab_atom_Å": 0.18, "wavenumbers_cm-1": "140 216 255 279 284 305 334 369 421 428 458 521 538 583 679 746 800 830 836 878 1001 1050 1116 1137 1145 1189 1289 1356 1420 2936 2961 3024 3043", "poses_and_their_eV_above_it_on_the_structures_mesh": [["C to 4 Ru (×2); C to 1 Ru (×3); C to 2 Ru; C to 3 Ru", 0.0], ["C to 3 Ru; C to 1 Ru (×3); C to 2 Ru (×3)", 0.01], ["C to 3 Ru (×2); C to 1 Ru (×3); C to 2 Ru (×2)", 0.06], ["C to 3 Ru (×3); C to 1 Ru (×3); C to 2 Ru", 0.08], ["C to 3 Ru; C to 1 Ru (×3); C to 2 Ru (×3)", 0.1]], "structure_Å": "C1 0.00 0.00 0.88; C2 0.76 0.78 1.82; H3 0.27 1.38 2.61; C4 2.18 0.97 1.59; C5 2.86 2.07 2.23; H6 2.32 2.71 2.94; C7 4.26 2.23 2.12; H8 4.77 2.97 2.75; C9 5.08 1.45 1.21; C10 6.53 1.45 1.33; H11 6.94 1.51 2.36; Ru(s) 1.10 1.49 -0.27; Ru(s) 1.14 -1.29 -0.27; Ru(s) 8.23 1.47 0.05; Ru(s) -1.47 -1.29 0.07; Ru(s) 3.34 0.09 0.12; Ru(s) 3.39 2.89 0.17; Ru(s) 6.04 2.84 -0.27; Ru(s) 5.98 0.08 -0.23"}, "run_times": ["a search for a fragment's poses with the learned potential PET-MAD (67 atoms): 606 s on 16 vCPUs (Intel Xeon).", "relaxations with a learned potential, and not DFT (67 atoms): 17 s on one shared H100.", "rev-vdW-DF2 relaxation of a slab, 6 runs (56 to 67 atoms): 27 to 211 s each on 16 vCPUs (AMD EPYC, Intel Xeon).", "rev-vdW-DF2 single point on a slab, with a search for lower electronic states, 4 runs (56 to 67 atoms): 19 to 427 s each on 16 vCPUs (AMD EPYC, Intel Xeon).", "r²SCAN+rVV10 single point on a slab, with a search for lower electronic states, 2 runs (56 to 67 atoms): 134 to 185 s each on 16 vCPUs (AMD EPYC).", "optB88-vdW single point on a slab, with a search for lower electronic states, 2 runs (56 to 67 atoms): 45 to 115 s each on 16 vCPUs (AMD EPYC, Intel Xeon).", "RPBE single point on a slab, with a search for lower electronic states, 2 runs (56 to 67 atoms): 28 to 65 s each on 16 vCPUs (AMD EPYC, Intel Xeon).", "rev-vdW-DF2 force constants of an adsorbate by finite differences in the DFT code, 2 runs (67 atoms): 414 to 847 s each on 16 vCPUs (AMD EPYC, Intel Xeon)."]}